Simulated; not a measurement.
{"conductor": "WC (WC type)", "boundary": "(32-51) twin boundary", "disorientation_deg": 52, "series": ["The resistance of grain boundaries in WC (WC type): twins by 180° about the boundary's normal", "The resistance of the (32-51) twin boundary in WC type conductors"], "method": "Landauer transmission at zero bias between two semi-infinite perfect crystals, from plane-wave PAW DFT in our DFT code, in r²SCAN, PBEsol, LAK (the meta-GGA of Lebeda, Aschebrock and Kümmel) and PBEsol+SOC (with spin–orbit coupling), all on one structure. The junction's potential comes from a slab of 238 atoms, with about 25 Å or more of each crystal, k-points that span 57 Å or more, Fermi–Dirac occupations at 300 K and no search for lower electronic states. Each crystal's potential comes from a bulk run of its own. The plane waves fade out smoothly around 390 eV in r²SCAN, 390 eV in PBEsol, 570 eV in LAK and 390 eV in PBEsol+SOC. The conductance per area, G, is averaged over the electrons' energies at 300 K, with the atoms at rest, and is summed over 1,401 inequivalent k-points in r²SCAN, which the program refined. With G₁ and G₂ the perfect crystals' ballistic conductances, the specific resistance is 1/G − (1/G₁ + 1/G₂)/2, a formula that takes the arriving electrons' directions to be randomised. 1 fΩ m² is 10⁻¹⁵ Ω m². In r²SCAN, PBEsol, LAK and PBEsol+SOC we left out the program's second self-consistent run, at 300 K and on refined k-points.", "structure_found_by": "The clean boundary is flat, ordered and at 0 K. 2,744 trials on interatomic potentials, ranked by the learned potential PET-MAD, proposed its forms, at the crystal's own composition. r²SCAN relaxed the best in a periodic bicrystal, whose boundaries are about 12 Å apart, and this is the lowest that ended soundly, or the simplest that ties with it. It was then set between two perfect crystals at r²SCAN's lattice, which were held at the offset of that bicrystal's grains, and r²SCAN relaxed the 18 Å between them again, in a slab with about 7 Å or more of each.", "tests": "On 15 ordered grain boundaries in 11 conductors, 25 Å of each crystal in the slab changed the resistance by at most 0.5%. Relaxing a region about 10 Å thicker around each of those boundaries changed its resistance by at most 2%. As a second code, SIESTA with TBtrans repeated 200 of our smaller ordered boundaries in PBEsol, on the same structures and by the same formula. Of those, 95 had a guest, and 183 were drawn at random. It gave no result on 2 more. Our DFT code's whole resistance differed from SIESTA's by a median 1.3%, and by at most 20%.", "lab_check": "We found no usable measurement of the resistance of a boundary or fault in such a compound. On elemental metals' clean boundaries this method missed its lab check, as in earlier studies, since real polycrystals resisted up to several times as much.", "doubts": ["Some of these results are doubtful; see the notes after them."], "results": {"r²SCAN": {"specific_resistance_fOhm_m2": 11.3, "conductance_per_fOhm_m2": 0.06691, "perfect_crystal's_ballistic_conductance_per_fOhm_m2": 0.271, "percent_of_channels_reflected": 75.3, "program's_estimate_of_the_k_sum's_error_in_the_conductance_percent": 0.8}, "PBEsol": {"specific_resistance_fOhm_m2": 9.53, "conductance_per_fOhm_m2": 0.07794, "perfect_crystal's_ballistic_conductance_per_fOhm_m2": 0.303, "percent_of_channels_reflected": 74.3, "program's_estimate_of_the_k_sum's_error_in_the_conductance_percent": 0.8}, "LAK": {"specific_resistance_fOhm_m2": 13.7, "conductance_per_fOhm_m2": 0.05382, "perfect_crystal's_ballistic_conductance_per_fOhm_m2": 0.204, "percent_of_channels_reflected": 73.6, "program's_estimate_of_the_k_sum's_error_in_the_conductance_percent": 0.8}, "PBEsol+SOC": {"specific_resistance_fOhm_m2": 9.84, "conductance_per_fOhm_m2": 0.07411, "perfect_crystal's_ballistic_conductance_per_fOhm_m2": 0.274, "percent_of_channels_reflected": 73.0, "program's_estimate_of_the_k_sum's_error_in_the_conductance_percent": 0.8}}, "range_across_methods_as_percent_of_their_mean": 37.4, "resistivity_that_one_such_boundary_across_a_line_every_10_nm_would_add_uOhm_cm": {"r²SCAN": 113, "PBEsol": 95.3, "LAK": 137, "PBEsol+SOC": 98.4}, "copper_calculated_likewise": {"boundary": "Σ5 (210)[001] symmetric tilt boundary", "specific_resistance_fOhm_m2": {"r²SCAN": 0.142, "PBEsol": 0.14, "LAK": 0.146}, "this_boundary's_over_that": {"r²SCAN": 80, "PBEsol": 68, "LAK": 94}}, "the_boundary": {"about": "In r²SCAN, for the clean boundary in the periodic bicrystal. A bond joins unlike atoms within 2.75 Å. An atom is disturbed if its neighbours lie, as a root mean square, over a tenth of the shortest bond from their places in either grain.", "lattice_constants_A": [2.913, 2.913, 2.836], "energy_J_m2": 4.222, "excess_volume_A3_per_A2": 0.4, "repeat's_area_A2": 36.7, "the_boundary's_plane_is": "no mirror or glide plane", "disturbed_atoms_per_nm2": 54.4, "net_bonds_missing_per_nm2": 19.1, "shortest_distances_A": {"bicrystal": {"C–C": 2.59, "C–W": 1.99, "W–W": 2.68}, "bulk": {"C–C": 2.84, "C–W": 2.2, "W–W": 2.84}}}, "its_electrons": {"method": "r²SCAN", "percent_reflected_at_0.15_eV_below_the_Fermi_level_at_it_and_0.15_eV_above": [77, 75, 78], "least_and_most_Bader_charge_e": {"between_the_crystals": {"C": [-1.52, -1.27], "W": [1.08, 1.61]}, "in_the_lower_crystal": {"C": -1.49, "W": 1.49}}}, "structure": {"repeat_in_the_plane_A": [[5.7872, 0.0, 0.0], [0.5801, 6.3492, 0.0]], "lower_crystal": {"fills_the_heights_below_A": 3.469, "vectors_A": [[5.7872, 0.0, 0.0], [0.5801, 6.3492, 0.0], [-1.3895, -2.4061, 0.567]], "atoms_A": [["W", 4.738, 6.315, 6.068], ["C", 3.31, 5.847, 7.675]]}, "atoms_between_A": [["C", 5.509, 3.642, 3.703], ["W", 3.349, 3.24, 3.801], ["C", 4.12, 1.236, 4.272], ["W", 1.96, 0.834, 4.366], ["C", 3.31, 5.177, 4.839], ["W", 1.15, 4.777, 4.932], ["C", 1.92, 2.774, 5.405], ["W", 5.548, 2.372, 5.501], ["C", 0.53, 0.364, 5.967], ["W", 4.738, 6.313, 6.068], ["C", 5.508, 4.309, 6.538], ["W", 3.348, 3.91, 6.639], ["C", 4.12, 1.905, 7.106], ["W", 1.958, 1.5, 7.193], ["C", 3.311, 5.839, 7.677], ["W", 1.15, 5.44, 7.762], ["C", 1.933, 3.451, 8.241], ["W", 5.544, 3.042, 8.335], ["C", 0.529, 1.025, 8.775], ["W", 4.149, 0.635, 8.888], ["C", 5.498, 4.95, 9.38], ["W", 3.349, 4.585, 9.521], ["C", 4.13, 2.61, 9.947], ["W", 1.938, 2.18, 10.007], ["C", 2.674, 0.241, 10.459], ["W", 1.131, 6.065, 10.544], ["C", 1.941, 4.124, 11.063], ["W", 5.604, 3.657, 11.262], ["C", 0.413, 1.631, 11.319], ["W", 4.181, 1.229, 11.648], ["C", 5.209, 5.523, 12.119], ["W", 1.618, 1.22, 12.849], ["W", 2.935, 3.734, 13.119], ["C", 0.907, 3.254, 13.271], ["C", 2.363, 5.738, 13.809], ["W", 4.414, 6.182, 13.913], ["C", 3.088, 1.872, 14.304], ["W", 5.217, 2.253, 14.388], ["C", 4.453, 4.214, 14.842], ["W", 0.842, 4.634, 14.93], ["C", 5.26, 0.305, 15.438], ["W", 1.636, 0.693, 15.569], ["C", 0.862, 2.723, 16.016], ["W", 3.026, 3.11, 16.098], ["C", 2.241, 5.097, 16.572], ["W", 4.408, 5.507, 16.683], ["C", 3.06, 1.173, 17.149], ["W", 5.216, 1.573, 17.24], ["C", 4.446, 3.573, 17.712], ["W", 0.819, 3.976, 17.802], ["C", 5.834, 5.983, 18.278], ["W", 1.628, 0.033, 18.376], ["C", 0.857, 2.038, 18.846], ["W", 3.018, 2.44, 18.941], ["C", 2.245, 4.445, 19.411], ["W", 4.407, 4.846, 19.507], ["C", 3.055, 0.503, 19.98], ["W", 5.216, 0.905, 20.074], ["C", 4.445, 2.908, 20.546], ["W", 0.818, 3.31, 20.641], ["C", 5.836, 5.315, 21.112], ["W", 2.208, 5.715, 21.207]], "upper_crystal": {"fills_the_heights_above_A": 21.443, "vectors_A": [[-5.7872, 0.0, 0.0], [-0.5801, -6.3492, 0.0], [1.3895, 2.4061, 0.567]], "atoms_A": [["W", 1.629, 0.034, 18.372], ["C", 3.057, 0.502, 19.978]]}}, "notes_on_the_results": {"doubts": ["Few or none of the search's random starts led straight to this form, so a lower one may well exist."]}, "run_times": ["r²SCAN relaxation between two leads, in our DFT code (110 atoms): 173 s on 32 vCPUs (Intel Xeon).", "r²SCAN transmission in our DFT code (238 atoms): 401 s on one H100.", "PBEsol transmission in our DFT code (238 atoms): 325 s on one H100.", "LAK transmission in our DFT code (238 atoms): 545 s on one H100.", "PBEsol+SOC transmission in our DFT code (238 atoms): 1,881 s on one H100."]}